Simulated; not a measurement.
{"formula": "Rb4Cd2PbSn", "space_group": "Amm2", "property": "relaxed structure and formation energy", "method": {"name": "r²SCAN", "program": "dft", "known_error": "On alloys and other crystals with few anions or none in our tests, it missed measured formation enthalpies by 0.05 eV per atom and volumes by 1.5% on average. Its competing phases and elements may have used any of our builds. Put on one zero, their energies agreed within 0.13 meV per atom in nine of ten, but about one magnetic run in fifty ended in another state."}, "notes": ["A learned potential took the relaxation's first steps, and DFT finished it. No distortion of lower symmetry was looked for, except any that an order of spins or orbitals brings, so the crystal may be unstable against one.", "The values with spin–orbit coupling rest on a further run, with no atom moved. All the others leave it out.", "The hull is built from a list of measured and predicted phases of these elements, in the same method. Most of those were relaxed by a learned potential and then loosely by DFT, which in a few left the potential's cell as it was.", "Without spin–orbit coupling, which lowers free atoms of Tl, Pb, Bi and Po, the cohesive energy is too high.", "A label such as Rb1 counts that element's sites, in the structure's order.", "The formation energy is relative to bcc Rb, hcp Cd, fcc Pb and grey Sn.", "Our list of phases has no other structure of this formula, so none was compared.", "Without spin–orbit coupling, the gap in r²SCAN of a compound of Pb, Bi or Po can be far wider than the real one, as it is in PbTe and Bi₂Te₃."], "caution": "Some of these results are doubtful; see the notes after them.", "structure": {"cell": {"a": 6.759, "b": 11.486, "c": 8.768}, "sites": [["Rb", "4d", 0, 0.1697, 0], ["Rb", "4e", 0.5, 0.1712, 0.2919], ["Cd", "4c", 0.2515, 0, 0.6499], ["Pb", "2a", 0, 0, 0.39], ["Sn", "2b", 0.5, 0, 0.9032]], "relaxed_in": "r²SCAN", "before_relaxation": {"source": "a calculated one from the Open Quantum Materials Database", "space_group": "Amm2", "cell": {"a": 6.82, "b": 11.512, "c": 8.75}, "sites": [["Rb", "4d", 0, 0.1732, 0], ["Rb", "4e", 0.5, 0.1735, 0.2976], ["Cd", "4c", 0.2513, 0, 0.6503], ["Pb", "2a", 0, 0, 0.3849], ["Sn", "2b", 0.5, 0, 0.9103]]}}, "values": {"formation_energy_eV_per_atom": -0.271, "energy_above_hull_meV_per_atom": 0, "cohesive_energy_eV_per_atom": 1.67, "band_gap_eV": 0.31, "gap_is_direct": false, "least_direct_gap_eV": 0.48, "density_g_per_cm3": 4.36, "volume_Å3_per_atom": 42.54, "magnetic_order": "none", "formation_energy_with_spin_orbit_eV_per_atom": -0.278, "band_gap_with_spin_orbit_eV": 0.32, "least_direct_gap_with_spin_orbit_eV": 0.47, "dimensions_of_bonding": 3, "is_polar": true, "nearest_neighbours_Å": {"Cd–Sn": 2.79, "Cd–Pb": 2.84, "Rb–Rb": 3.9, "Rb–Sn": 3.9}, "neighbours": {"Rb1": "7 Rb at 3.90 to 4.76 Å, 2 Pb at 3.91 and 3.94 Å, 2 Sn at 3.99 Å and 4 Cd (2 at 4.01 and 2 at 4.36 Å)", "Rb2": "2 Sn at 3.90 and 3.93 Å, 7 Rb at 3.93 to 4.74 Å, 2 Pb at 4.00 Å and 4 Cd (2 at 4.07 and 2 at 4.32 Å)", "Cd": "1 Sn at 2.79 Å, 1 Pb at 2.84 Å (Sn–Cd–Pb 180°), 2 Cd at 3.36 and 3.40 Å and 8 Rb at 4.01 to 4.36 Å", "Pb": "2 Cd at 2.84 Å (73° apart) and 8 Rb (2 at 3.91, 2 at 3.94 and 4 at 4.00 Å)", "Sn": "2 Cd at 2.79 Å (74° apart) and 8 Rb (2 at 3.90, 2 at 3.93 and 4 at 3.99 Å)"}, "lowest_mixture_of_other_formulas": [{"formula": "Rb2CdPb", "space_group": "Cmcm", "share_of_atoms": 0.5, "formation_energy_eV_per_atom": -0.262, "structure_is_by_analogy": true}, {"formula": "Rb2CdSn", "space_group": "Cmcm", "share_of_atoms": 0.5, "formation_energy_eV_per_atom": -0.279, "structure_is_by_analogy": true}], "energy_above_that_mixture_meV_per_atom": 0}, "notes_on_the_results": {"notes": ["With a gap as narrow as this crystal's, r²SCAN can put the wrong valley lowest, as it does in Ge.", "No moments survive from a start with parallel spins.", "The band gap is indirect, from the zone-boundary point k = (0, 1, 0) to Γ. The least direct gap lies at Γ. Here k is in the reciprocal axes of the conventional cell.", "Spin–orbit coupling changes the gap by at most a third, and on average narrows the direct gaps by under a third of the least one, so the bands are taken not to be inverted by it."]}, "run_times": {"relaxation_and_ground_state": ["The learned potential PET-MAD, first guess at the structure, which DFT may not use (8 atoms): 12 s on 4 vCPUs (AMD EPYC).", "r²SCAN single point, 5 runs (8 atoms): from 12 s (36 k-points) to 31 s (32 k-points, spin-polarised) on 4 vCPUs (Intel Xeon), summing to 1.9 min.", "r²SCAN relaxation (8 atoms, 72 k-points, 5 steps): 33 s on 4 vCPUs (Intel Xeon).", "r²SCAN relaxation (8 atoms, 144 k-points, 4 steps): 11 s on 16 vCPUs (AMD EPYC).", "r²SCAN single point with band energies (8 atoms, 72 k-points, bands at 86 k-points): 15 s on 16 vCPUs (Intel Xeon).", "r²SCAN single point with band energies (8 atoms, 72 k-points, bands at 14 k-points): 23 s on 4 vCPUs (Intel Xeon).", "r²SCAN+SOC single point with band energies, 2 runs (8 atoms, 36 k-points): 10 s (with a search for the band edges over many further k-points) and 13 s (bands at 12 k-points) on 16 vCPUs (AMD EPYC).", "Together these used 25 vCPU-minutes."]}}